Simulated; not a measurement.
{"formula": "GaAlP2", "space_group": "I-42d", "property": "point defect", "of": {"defect": "Si on Ga's site"}, "method": {"name": "r²SCAN supercell at one k-point, searched from several starting structures in PBEsol, corrected for its size, and set against HSE06's band edges", "program": "VASP 6.6.1, with our DFT code for the band edges and the permittivity, and pydefect 0.10.1 for the correction", "known_error": "Twenty donors' levels were 0.15 eV from measured ones on average, but the seven deeper than 0.1 eV were 0.4 off and the worst 1.4; formation energies were 0.5 eV off for Schottky and Frenkel pairs, nearly all in halides, and a like calculation of neutral oxygen vacancies was 0.8 eV off."}, "notes": ["Charges from +1 to −1 were calculated, in a supercell of 48 atoms whose images lie 10.2 Å apart. There, at one mean-value k-point, away from Γ, VASP relaxed eleven defect structures with PBEsol, and then, with r²SCAN, the best at each charge that the defect held. A relaxation stops, often at its first step in the second functional, once it is predicted to gain under 4 meV more in the first or 8 meV in the second, and that gain is counted. One that runs out of steps may have up to 50 meV left. The size correction (after Kumagai and Oba) uses a static permittivity of 10.4.", "Only the nearest neighbours are listed, so longer bonds may be left out.", "The remaining notes are on the crystal's structure and ground state.", "The gap in r²SCAN is typically 20 to 30% too narrow, by our tests."], "caution": "Some of these results are doubtful; see the notes after them.", "structure": {"cell": {"a": 5.465, "c": 10.935}, "sites": [["Ga", "4a", 0, 0, 0], ["Al", "4b", 0, 0, 0.5], ["P", "8d", 0.2496, 0.25, 0.125]], "relaxed_in": "r²SCAN", "starting_structure": "a calculated one from the Alexandria database"}, "values": {"host_band_gap_eV": 2.28, "stable_charges": [1, 0], "transition_levels": [{"charges": "+1/0", "above_valence_band_eV": 2.24, "below_conduction_band_eV": 0.05, "kind": "shallow donor"}], "formation_energy_with_fermi_level_at_valence_band_top_eV": {"+1": -1.1, "0": 1.14, "-1": 3.73}, "formation_energy_with_fermi_level_in_mid_gap_eV": 0.04, "growth_for_these_energies": {"favours_the_defect": "most", "chemical_potentials_from_elements_at_0_K_eV": {"Si": 0.0, "Ga": -0.69}, "in_equilibrium_with": ["solid GaP from the Materials Project", "solid SiP from the Materials Project"]}}, "ground_state": {"method": "r²SCAN", "program": "our DFT code", "energy_above_hull_meV_per_atom": 4, "magnetic_order": "none"}, "notes_on_the_results": {"notes": ["Aligned by the mean electrostatic potential, HSE06's valence-band top lies 0.29 eV below r²SCAN's, and its conduction-band bottom 0.08 eV above r²SCAN's, whose gap is 1.92 eV with the supercell's settings. Unless it is said below, a deep level stays put while those edges move, so its depth changes by that edge's shift.", "The level (+1/0) is shallow: no deeper state of its electron was found by a search that began in PBEsol, and a hydrogen-like model with a calculated band mass of 0.36 free-electron masses binds it by roughly 0.046 eV. No negative state was found to be stable in the gap (though the crossing (+1/−1) lies only 0.13 eV inside the conduction band).", "At a charge of +1, it has 4 P at 2.28 Å, where Ga had 4 P at 2.37 Å.", "At a charge of −1 it or the atoms near it can rearrange, but the best such structure that was found misses being stable by 0.31 eV where it comes nearest: it has 3 P at 2.28 Å, where Ga had 4 P at 2.37 Å (of which 1 P is now 3.47 Å away), and lies 1.2 Å off the site.", "These energies put the crystal 4 meV per atom above its competing phases of other formulas, which is within the functional's error, so it is taken as level with them, which narrows the chemical potentials' range or fixes them.", "With the Fermi level less than 1.10 eV above the valence-band top its energy is below zero, so it would form until it had pushed the Fermi level back.", "Another form of this crystal is 1 meV per atom lower, so this one may be unstable to a distortion that this supercell can't hold."]}, "run_times": {"this_property": ["Our DFT code, r²SCAN single point (8 atoms, 75 k-points): 6 s on 4 vCPUs (AMD EPYC).", "Our DFT code, HSE06 single point with band energies (8 atoms, 75 k-points, bands at 3 k-points): 28 s on 16 vCPUs (AMD EPYC).", "Our DFT code, r²SCAN single point with band energies (8 atoms, 147 k-points, bands at 4 k-points): 9 s on 4 vCPUs (AMD EPYC).", "Our DFT code, r²SCAN DFPT Γ-point phonons, permittivity and Born charges with their ground state (8 atoms, 5×5×5 k-mesh, further k-points of its own for the field's response): 27 s on 16 vCPUs (AMD EPYC).", "pydefect, finite-size charge corrections, 10 runs: 2 s each on 4 vCPUs (AMD EPYC), summing to 20 s.", "Its runs, timed or not, include those on the perfect crystal, and any on an element, but not those behind its hull of competing phases."]}}